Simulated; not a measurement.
{"formula": "BaPoO3", "space_group": "P2_1/m", "property": "electric field gradients and quadrupole couplings", "method": {"name": "r²SCAN", "program": "dft", "known_error": "In our tests on 74 crystals, 83 quadrupole couplings of various elements lay typically 10% from the measured ones, and within 25% four times in five, though small ones can be far off."}, "notes": ["The gradients are for atoms at rest. Vzz is the tensor's principal value of largest size. A coupling is the size of eQVzz/h, for the isotope's tabulated quadrupole moment Q (Stone, IAEA, INDC(NDS)-0833, 2021). A site's number counts its element's sites in the structure's order.", "Spin–orbit coupling is left out, which can move the gradients at and beside Po. In our tests it moved some heavy elements' by next to nothing, and Bi's in Bi₂Se₃ by over half.", "We haven't compared a gradient at Po with measurement, so the known error doesn't cover it.", "The remaining notes are on the crystal's structure and ground state.", "Nearly all the compounds of Po from which the hull is built are copies of like elements' compounds, so a missing competing phase is likelier than usual.", "Without spin–orbit coupling, the gap in r²SCAN of a compound of Pb, Bi or Po can be far wider than the real one, as it is in PbTe and Bi₂Te₃.", "With spin–orbit coupling a gap in r²SCAN is usually too narrow, so it needn't be nearer the real one than the gap without."], "caution": "The crystal's structure or ground state is in some doubt; see the notes after the results.", "structure": {"cell": {"a": 4.36, "b": 6.264, "c": 7.338, "beta": 106.22}, "sites": [["Ba", "2e", 0.1711, 0.25, 0.3365], ["Po", "2e", 0.4236, 0.25, 0.8657], ["O", "2e", 0.9221, 0.25, 0.9004], ["O", "4f", 0.3319, 0.0137, 0.6776]], "relaxed_in": "r²SCAN", "starting_structure": "a guess, made by putting other elements into another crystal's structure, with its cell estimated from like compounds, by learned potentials and a fit to DFT's volumes"}, "values": {"sites": {"Ba": {"Vzz_1e21_V_per_m2": 7.53, "asymmetry": 0.63, "isotope": "137Ba", "quadrupole_coupling_size_MHz": 43.0, "highest_NQR_line_MHz": 22.9}, "Po": {"Vzz_1e21_V_per_m2": -63.8, "asymmetry": 0.5}, "O1": {"Vzz_1e21_V_per_m2": 7.44, "asymmetry": 0.05, "Vzz_axis": "along a (towards a neighbouring Po)", "isotope": "17O", "quadrupole_coupling_size_MHz": 4.61, "highest_NQR_line_MHz": 1.38}, "O2": {"Vzz_1e21_V_per_m2": 11.0, "asymmetry": 0.21, "Vzz_axis": "towards a neighbouring Po", "isotope": "17O", "quadrupole_coupling_size_MHz": 6.8, "highest_NQR_line_MHz": 2.02}}}, "ground_state": {"method": "r²SCAN", "program": "dft", "energy_above_hull_meV_per_atom": 24, "magnetic_order": "none"}, "notes_on_the_results": {"notes": ["By Löwdin's projections, O1's p orbital along the axis of Vzz holds 1.52 electrons, and the two across it 1.79 each on average; O2's p orbital along the axis of Vzz holds 1.45 electrons, and the two across it 1.77 each on average. These counts move charge from anions to cations, so they compare only between sites with like neighbours, and to about 0.03 electron. In our tests such counts followed large changes of a gradient, but not always those of about 10%.", "The remaining notes are on the crystal's structure and ground state.", "The crystal lies 24 meV per atom above another structure of this formula, one built by analogy with a form of BaPbO₃, in space group I4/mcm."]}, "run_times": {"this_property": ["r²SCAN single point with electric field gradients (10 atoms, 192 k-points): 28 s on 4 vCPUs (Intel Xeon).", "r²SCAN single point (10 atoms, 192 k-points): 35 s on 4 vCPUs (Intel Xeon).", "Together these used 4.2 vCPU-minutes."]}}